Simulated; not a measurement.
{"formula": "BiAlS3", "space_group": "P2_1/c", "property": "relaxed structure and formation energy", "method": {"name": "r²SCAN+rVV10", "program": "dft", "known_error": "On compounds with a large volume per atom in our tests, it missed measured formation enthalpies by 0.06 eV per atom and volumes by 1.7% on average. Its competing phases and elements may have used any of our builds. Put on one zero, their energies agreed within 0.13 meV per atom in nine of ten, but about one magnetic run in fifty ended in another state."}, "notes": ["A learned potential took the relaxation's first steps, and DFT finished it. No distortion of lower symmetry was looked for, except any that an order of spins or orbitals brings, so the crystal may be unstable against one.", "The values with spin–orbit coupling rest on a further run, with no atom moved. All the others leave it out. In our tests on four compounds of Pb, formation energies lay 0.12 eV per atom below measured enthalpies on average without the coupling, and 0.03 below with it.", "The hull is built from a list of measured and predicted phases of these elements, in the same method. Most of those were relaxed by a learned potential and then loosely by DFT, which in a few left the potential's cell as it was.", "Without spin–orbit coupling, which lowers free atoms of Tl, Pb, Bi and Po, the cohesive energy is too high.", "A label such as S1 counts that element's sites, in the structure's order.", "The formation energy is relative to rhombohedral Bi, fcc Al and orthorhombic S₈.", "Without spin–orbit coupling, the gap in r²SCAN+rVV10 of a compound of Pb, Bi or Po can be far wider than the real one, as it is in PbTe and Bi₂Te₃.", "With spin–orbit coupling a gap in r²SCAN+rVV10 is usually too narrow, so it needn't be nearer the real one than the gap without."], "values": {"formation_energy_eV_per_atom": -0.806, "energy_above_hull_meV_per_atom": 51, "cohesive_energy_eV_per_atom": 3.91, "band_gap_eV": 2.35, "gap_is_direct": false, "least_direct_gap_eV": 2.54, "density_g_per_cm3": 4.67, "volume_Å3_per_atom": 23.63, "magnetic_order": "none", "formation_energy_with_spin_orbit_eV_per_atom": -0.747, "band_gap_with_spin_orbit_eV": 1.88, "least_direct_gap_with_spin_orbit_eV": 2.01, "dimensions_of_bonding": 3, "is_polar": false, "nearest_neighbours_Å": {"Al–S": 2.3, "Bi–S": 2.58}, "neighbours": {"Bi": "6 S at 2.58 to 3.22 Å [1 more S at 3.79 Å]", "Al": "5 S at 2.30 to 2.42 Å [AlS₅ square pyramid]", "S1": "1 Al at 2.31 Å and 2 Bi at 2.58 and 2.90 Å", "S2": "2 Al at 2.37 and 2.40 Å (95° apart) and 2 Bi at 2.67 and 3.08 Å", "S3": "2 Al at 2.30 and 2.42 Å (86° apart) and 2 Bi at 2.75 and 3.22 Å"}, "shortest_distances_of_other_pairs_Å": {"Al–Al": 3.22, "Bi–Al": 3.65}, "lowest_mixture_of_other_formulas": [{"formula": "Al2S3", "space_group": "I4_1/amd", "share_of_atoms": 0.5, "formation_energy_eV_per_atom": -1.26, "structure_is_from": "the Materials Project"}, {"formula": "Bi2S3", "space_group": "Pnma", "share_of_atoms": 0.5, "formation_energy_eV_per_atom": -0.454, "structure_is_from": "the Materials Project"}], "energy_above_that_mixture_meV_per_atom": 51}, "structure": {"cell": {"a": 8.259, "b": 6.113, "c": 10.241, "beta": 113.94}, "sites": [["Bi", "4e", 0.2001, 0.2395, 0.2179], ["Al", "4e", 0.4157, 0.736, 0.9403], ["S", "4e", 0.1366, 0.6571, 0.7703], ["S", "4e", 0.3059, 0.0842, 0.9775], ["S", "4e", 0.4667, 0.5604, 0.1517]], "relaxed_in": "r²SCAN+rVV10", "before_relaxation": {"source": "a calculated one from the Alexandria database", "space_group": "P2_1/c", "cell": {"a": 8.264, "b": 6.197, "c": 10.548, "beta": 111.59}, "sites": [["Bi", "4e", 0.2131, 0.2317, 0.2325], ["Al", "4e", 0.4162, 0.7363, 0.9461], ["S", "4e", 0.1423, 0.6566, 0.7875], ["S", "4e", 0.308, 0.0853, 0.9839], ["S", "4e", 0.4626, 0.5554, 0.1481]]}}, "notes_on_the_results": {"notes": ["Through its 6 S, Bi shares edges with 3 Al, and corners with 6 Bi (Bi–S–Bi 119 to 141°) and 4 Al. Through its 5 S, Al shares edges with 3 Bi and 2 Al, and corners with 4 Bi.", "The strongest bonds, judged by their lengths, form a three-dimensional network, which would be layers without the Bi–S bonds of 3.08 Å or more.", "Another structure of this formula, one from Alexandria in space group Ama2, is level with the crystal, and its volume is about 9% larger.", "No moments survive from a start with parallel spins.", "The band gap is indirect, from Γ to a point near k = (0.5, 0.44, 0). The least direct gap lies at a point near k = (0.37, 0.35, 0.31). Here k is in the reciprocal axes of the conventional cell."]}, "run_times": {"relaxation_and_ground_state": ["The learned potential PET-MAD, first guess at the structure, which DFT may not use (20 atoms): 26 s on 4 vCPUs (Intel Xeon).", "r²SCAN+rVV10 single point (20 atoms, 24 k-points, spin-polarised): 9 s on 16 vCPUs (AMD EPYC).", "r²SCAN+rVV10 single point (20 atoms, 18 k-points): 14 s on 4 vCPUs (AMD EPYC).", "r²SCAN+rVV10 relaxation, 2 runs (20 atoms): 13 s (72 k-points, 2 steps) and 14 s (24 k-points, 10 steps) on 16 vCPUs (AMD EPYC).", "r²SCAN+rVV10 single point with band energies, 4 runs (20 atoms, 24 k-points): from 7 s (bands at 34 k-points) to 17 s (bands at 62 k-points) on 16 vCPUs (AMD EPYC), summing to 51 s.", "r²SCAN+rVV10+SOC single point with band energies, 2 runs (20 atoms, 18 k-points): 14 s (bands at 15 k-points) and 19 s (with a search for the band edges over many further k-points) on 16 vCPUs (AMD EPYC).", "Together these used 35 vCPU-minutes."]}}